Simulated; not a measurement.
{"formula": "SrNiSn3", "space_group": "Pmn2_1", "property": "relaxed structure and formation energy", "method": {"name": "r²SCAN", "program": "dft", "known_error": "On alloys and other crystals with few anions or none in our tests, it missed measured formation enthalpies by 0.05 eV per atom and volumes by 1.5% on average. Its competing phases and elements may have used any of our builds. Put on one zero, their energies agreed within 0.13 meV per atom in nine of ten, but about one magnetic run in fifty ended in another state."}, "notes": ["A learned potential took the relaxation's first steps, and DFT finished it. No distortion of lower symmetry was looked for, except any that an order of spins or orbitals brings, so the crystal may be unstable against one.", "The values with spin–orbit coupling rest on a further run, with no atom moved. All the others leave it out.", "The hull is built from a list of measured and predicted phases of these elements, in the same method. Most of those were relaxed by a learned potential and then loosely by DFT, which in a few left the potential's cell as it was.", "In our tests the cohesive energies of 22 transition metals missed by 0.4 eV per atom on average, and a compound carries its elements' errors in proportion.", "The states at the Fermi level are averaged over about 0.1 eV.", "A label such as Sn1 counts that element's sites, in the structure's order.", "The formation energy is relative to fcc Sr (ferromagnetic in r²SCAN, unlike the real metal; the moments lower that metal by about 8 meV per Sr atom), ferromagnetic fcc Ni and grey Sn.", "r²SCAN puts grey tin, the reference for Sn, about 0.1 eV per atom too far below white tin, the metal (against the real difference in Mehl et al., arXiv:2010.07168). So a metal's formation energy can be about 0.1 eV too high for each Sn atom, as our fit to measured intermetallics also finds, with a wide scatter. That changes its energy above the hull only where elemental Sn is a competing phase."], "values": {"formation_energy_eV_per_atom": -0.4, "energy_above_hull_meV_per_atom": 46, "cohesive_energy_eV_per_atom": 3.65, "band_gap_eV": 0.0, "states_at_fermi_level_per_eV_per_atom": 0.35, "unenhanced_sommerfeld_coefficient_mJ_per_K2_per_mol_of_atoms": 0.83, "density_g_per_cm3": 6.74, "volume_Å3_per_atom": 24.77, "magnetic_order": "none", "formation_energy_with_spin_orbit_eV_per_atom": -0.4, "band_gap_with_spin_orbit_eV": 0.0, "states_at_fermi_level_with_spin_orbit_per_eV_per_atom": 0.35, "dimensions_of_bonding": 3, "is_polar": true, "nearest_neighbours_Å": {"Ni–Sn": 2.48, "Sr–Ni": 3.14}, "neighbours": {"Sr": "2 Ni at 3.14 and 3.66 Å and 12 Sn at 3.24 to 3.91 Å", "Ni": "5 Sn (1 at 2.48, 2 at 2.53 and 2 at 2.57 Å) and 2 Sr at 3.14 and 3.66 Å", "Sn1": "1 Ni at 2.48 Å, 4 Sr (1 at 3.24, 2 at 3.34 and 1 at 3.65 Å) and 4 Sn (2 at 3.24 and 2 at 3.35 Å)", "Sn2": "2 Ni at 2.53 and 2.57 Å (133° apart), 7 Sn at 3.24 to 3.72 Å and 4 Sr (2 at 3.42, 1 at 3.57 and 1 at 3.91 Å)"}, "lowest_mixture_of_other_formulas": [{"formula": "SrSn2", "space_group": "P6_3mc", "share_of_atoms": 0.6, "formation_energy_eV_per_atom": -0.604, "structure_is_by_analogy": true}, {"formula": "NiSn", "space_group": "P6_3/mmc", "share_of_atoms": 0.4, "formation_energy_eV_per_atom": -0.21}], "energy_above_that_mixture_meV_per_atom": 46}, "measured": ["Measured on SrNiSn3 (I4mm): band gap 0 eV (a metal, no gap).", "Measured on SrNiSn3 (I4mm): volume 24.44 Å³/atom (diffraction)."], "structure": {"cell": {"a": 6.66, "b": 6.068, "c": 6.129}, "sites": [["Sr", "2a", 0, 0.145, 0], ["Ni", "2a", 0, 0.5974, 0.2504], ["Sn", "2a", 0, 0.8853, 0.538], ["Sn", "4b", 0.243, 0.3403, 0.4523]], "relaxed_in": "r²SCAN", "before_relaxation": {"source": "a calculated one from the Alexandria database", "space_group": "Pmn2_1", "cell": {"a": 6.729, "b": 6.104, "c": 6.187}, "sites": [["Sr", "2a", 0, 0.1458, 0], ["Ni", "2a", 0, 0.5973, 0.25], ["Sn", "2a", 0, 0.8847, 0.5392], ["Sn", "4b", 0.2428, 0.3391, 0.4524]]}}, "notes_on_the_results": {"notes": ["Another structure of this formula, a measured one (COD 1523462) in space group I4mm, lies 39 meV per atom below the crystal. That structure has a formation energy of −0.439 eV per atom and 24.5 Å³ per atom, and is listed with 5 atoms in its primitive cell. On its own mesh of k-points, that structure's gap is zero in r²SCAN.", "No lower state came from starting with parallel or opposed spins."]}, "run_times": {"relaxation_and_ground_state": ["The learned potential PET-OMat, first guess at the structure, which DFT may not use (10 atoms): 14 s on 4 vCPUs (AMD EPYC).", "r²SCAN single point, 6 runs (10 atoms): from 15 s (128 k-points, light settings) to 45 s (36 k-points, spin-polarised) on 4 vCPUs (Intel Xeon), summing to 3.0 min.", "r²SCAN single point, 5 runs (spin-polarised, light settings): from 9 s (10 atoms, 128 k-points) to 33 s (20 atoms, 64 k-points) on 16 vCPUs, summing to 2.1 min.", "r²SCAN relaxation, 2 runs (10 atoms, 6 steps): 16 s (150 k-points) and 45 s (360 k-points) on 16 vCPUs (Intel Xeon).", "r²SCAN single point with band energies (10 atoms, 200 k-points, bands at 180 k-points): 43 s on 16 vCPUs (Intel Xeon).", "r²SCAN single point with density of states (10 atoms, 5×5×5 k-mesh, 10×10×10 k-mesh for the density of states): 15 s on 16 vCPUs (Intel Xeon).", "r²SCAN+SOC single point with density of states (10 atoms, 5×5×5 k-mesh, 10×10×10 k-mesh for the density of states): 1.9 min on 16 vCPUs (Intel Xeon).", "Together these used 1.8 vCPU-hours."]}}